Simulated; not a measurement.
{"formula": "Nb5Fe4P4", "space_group": "I4/m", "property": "relaxed structure and formation energy", "method": {"name": "r²SCAN", "program": "dft", "known_error": "On magnetic metals in our tests, it missed measured formation enthalpies by 0.08 eV per atom and volumes by 2% on average. Its competing phases and elements may have used any of our builds. Put on one zero, their energies agreed within 0.13 meV per atom in nine of ten, but about one magnetic run in fifty ended in another state."}, "notes": ["A learned potential took the relaxation's first steps, and DFT finished it. No distortion of lower symmetry was looked for, except any that an order of spins or orbitals brings, so the crystal may be unstable against one.", "The hull is built from a list of measured and predicted phases of these elements, in the same method. Most of those were relaxed by a learned potential and then loosely by DFT, which in a few left the potential's cell as it was.", "In our tests the cohesive energies of 22 transition metals missed by 0.4 eV per atom on average, and a compound carries its elements' errors in proportion.", "The states at the Fermi level are averaged over about 0.1 eV.", "A label such as Nb1 counts that element's sites, in the structure's order.", "The formation energy is relative to bcc Nb, ferromagnetic bcc Fe and black P (measured enthalpies usually start from red P or else from white P, which lies higher).", "Our list of phases has no other structure of this formula, so none was compared.", "r²SCAN puts the magnetic metals Cr, Fe and Co too low in energy beside many of their compounds, so one that has been made can seem unstable, most of all where that element is among its competing phases. In our tests, the formation energies of CoSb, Co₂P, Zr₂Co, HfCo₂, FeGe, FeSi and Cr₃Si lay about 0.1 to 0.2 eV per atom above measured ones, but those of Pt's alloys with Cr or Fe (CrPt₃, FePt, FePt₃ and Fe₃Pt) lay about as far below.", "r²SCAN can give a metal moments that are too large, or that the real one lacks, and can choose the wrong order."], "values": {"formation_energy_eV_per_atom": -0.759, "energy_above_hull_meV_per_atom": 1, "cohesive_energy_eV_per_atom": 5.71, "band_gap_eV": 0.0, "states_at_fermi_level_per_eV_per_atom": 0.48, "unenhanced_sommerfeld_coefficient_mJ_per_K2_per_mol_of_atoms": 1.13, "density_g_per_cm3": 7.59, "volume_Å3_per_atom": 13.66, "magnetic_order": "antiferromagnetic", "kind_of_order_is_decided_in_this_method": true, "net_moment_μB_per_formula_unit": 0.0, "dimensions_of_bonding": 3, "is_polar": false, "nearest_neighbours_Å": {"Fe–P": 2.28, "Nb–P": 2.56}, "neighbours": {"Nb1": "4 P at 2.62 Å and 10 Nb (8 at 2.95 and 2 at 3.49 Å)", "Nb2": "5 P (2 at 2.56, 2 at 2.63 and 1 at 2.75 Å), 4 Fe (2 at 2.85, 1 at 2.93 and 1 at 2.94 Å) and 8 Nb at 2.95 to 3.49 Å", "Fe": "3 P (2 at 2.28 and 1 at 2.32 Å), 5 Fe (4 at 2.56 and 1 at 2.65 Å) and 4 Nb (2 at 2.85, 1 at 2.93 and 1 at 2.94 Å)", "P": "3 Fe (2 at 2.28 and 1 at 2.32 Å) and 6 Nb at 2.56 to 2.75 Å"}, "lowest_mixture_of_other_formulas": [{"formula": "NbFeP", "space_group": "Pnma", "share_of_atoms": 0.692, "formation_energy_eV_per_atom": -0.787, "structure_is_from": "the Materials Project"}, {"formula": "Nb2P", "space_group": "Pmma", "share_of_atoms": 0.231, "formation_energy_eV_per_atom": -0.931, "structure_is_from": "the Materials Project"}, {"formula": "Fe", "share_of_atoms": 0.077}], "energy_above_that_mixture_meV_per_atom": 1}, "structure": {"cell": {"a": 10.091, "c": 3.487}, "sites": [["Nb", "2a", 0, 0, 0], ["Nb", "8h", 0.3035, 0.3696, 0], ["Fe", "8h", 0.103, 0.5814, 0], ["P", "8h", 0.0569, 0.2533, 0]], "relaxed_in": "r²SCAN", "before_relaxation": {"source": "a calculated one from the Open Quantum Materials Database", "space_group": "I4/m", "cell": {"a": 9.9, "c": 3.532}, "sites": [["Nb", "2a", 0, 0, 0], ["Nb", "8h", 0.3007, 0.3706, 0], ["Fe", "8h", 0.1029, 0.5747, 0], ["P", "8h", 0.057, 0.2614, 0]]}}, "notes_on_the_results": {"notes": ["Through its 4 P, Nb1 shares edges with 8 Nb, and corners with 4 Nb (Nb–P–Nb 128°) and 12 Fe. Through its 5 P, Nb2 shares edges with 8 Nb and 4 Fe, and corners with 9 Nb (Nb–P–Nb 128 to 138°) and 7 Fe. Through its 3 P, Fe shares edges with 4 Nb, and corners with 10 Nb and 6 Fe (Fe–P–Fe 68 to 100°).", "The relaxed crystal is itself among the listed phases, one built by analogy with a form of Nb₅Ni₄P₄."]}, "run_times": {"relaxation_and_ground_state": ["The learned potential PET-OMat, first guess at the structure, which DFT may not use (13 atoms): 9 s on 4 vCPUs (AMD EPYC).", "r²SCAN single point, 2 runs (13 atoms): 12 s (324 k-points, light settings) and 13 s (81 k-points, spin-polarised) on 4 vCPUs (AMD EPYC).", "r²SCAN single point, 13 runs (spin-polarised): from 9 s (13 atoms, 324 k-points, light settings) to 75 s (26 atoms, 160 k-points, light settings) on 16 vCPUs (AMD EPYC), summing to 6.0 min.", "r²SCAN relaxation, 5 runs: from 21 s (13 atoms, 324 k-points, 7 steps) to 2.9 min (26 atoms, 120 k-points, spin-polarised, 7 steps) on 16 vCPUs (AMD EPYC), summing to 5.0 min.", "r²SCAN single point with band energies (26 atoms, 252 k-points, bands at 111 k-points, spin-polarised): 66 s on 16 vCPUs (AMD EPYC).", "Together these used 3.3 vCPU-hours."]}}